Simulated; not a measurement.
{"formula": "Pb(OH)I", "space_group": "Pnma", "property": "lattice thermal conductivity", "of": {"temperature_K": 300}, "method": {"name": "the phonons' Boltzmann equation with three-phonon, four-phonon and isotope scattering, and wave-like tunnelling between branches, on forces from r²SCAN", "program": "The DFT code, phono3py 4.13 and FourPhonon 1.3, with our own scripts for the force constants", "known_error": "In our tests near 300 K, some in PBEsol, crystals that were too anharmonic for this method or had imaginary modes came out at 0.3 to 4 times the measured value."}, "notes": ["Wavevectors q are in the reciprocal axes of the conventional cell.", "The vibrations are calculated without spin–orbit coupling, which can shift them with such heavy atoms.", "The remaining notes are on the crystal's structure and ground state.", "The gap in r²SCAN is typically 20 to 30% too narrow, by our tests.", "With spin–orbit coupling a gap in r²SCAN is usually too narrow, so it needn't be nearer the real one than the gap without."], "caution": "Some of these results are doubtful; see the notes after them.", "values": {"conductivity_W_per_m_K": null}, "structure": {"cell": {"a": 7.913, "b": 4.233, "c": 10.558}, "sites": [["Pb", "4c", 0.1803, 0.25, 0.0794], ["O", "4c", 0.3858, 0.25, 0.4656], ["H", "4c", 0.3145, 0.25, 0.3911], ["I", "4c", 0.4483, 0.25, 0.819]], "relaxed_in": "r²SCAN", "starting_structure": "a calculated one from the Materials Project"}, "ground_state": {"method": "r²SCAN", "program": "dft", "energy_above_hull_meV_per_atom": 0, "magnetic_order": "none"}, "notes_on_the_results": {"notes": ["The conductivity isn't settled, since the calculation gives its phonons a mean width of 19.2% of their frequencies, counting none as over 100%, which is too wide for the method, whose limit is 8%. That width may be the method's error, since the crystal has stiff bonds, with phonons up to 3723 cm⁻¹, and where such bonds swing, as in a molecular ion, this method can overstate four-phonon scattering. Without four-phonon scattering, whose calculated rates are unsure once they are so high, the mean width would be 4.4%. The fitted force constants give no imaginary phonon.", "The solution itself came to 0.94 W/(m K), as a mean over directions. That and the figures below may be far off, and count as no values. In our tests, crystals that were too anharmonic mostly came out at 0.4 to 0.9 times their measured conductivities, but CuI at 4 times. The force constants were fitted to the forces in 86 randomly displaced supercells, with Born charges found by perturbation theory with r²SCAN.", "By direction, the solution came to 0.76 W/(m K) along a, 0.80 along b and 1.24 along c.", "The heat capacity is 1.49 MJ/(m³ K). In displacements as large as classical thermal motion's, the cubic forces are 22% of the harmonic ones. The strongest bonds set that figure, which says little of a loosely held atom. Over all the modes, most of which carry little heat, the phonons' widths are on average 19.2% of their frequencies, and would be 4.4% without four-phonon scattering. Four-phonon collisions make 32% of the scattering of those that carry the heat.", "Half of the heat is carried by phonons below 35 cm⁻¹, and nine tenths below 95, in a spectrum that reaches 3723 and whose widest gap runs from 682 to 3720. Half is carried by free paths of over 2.5 nm, in modes that hold 3.2% of the heat capacity. Half is carried by phonons that are faster than 1.2 km/s, and half by those that live longer than 2.6 ps. These medians follow whichever modes still carry the heat, so more scattering can raise them.", "By frequency, in steps of 25 cm⁻¹ from zero, the shares of the heat are 41, 22, 17, 11, 1, 0, 0, 0, 2 and 4%, with 2% above 250. By branch, counted from the lowest at each wavevector, the first 6 carry 9, 17, 16, 2, 7 and 5%, and the other 42 together 43%.", "These are the 8 modes with the largest shares of the heat on this mesh of 455 wavevectors, each with its number of equivalent wavevectors, its frequency, speed and lifetime, and their joint share: branch 3 at q = (0, 1/13, 0), ×2, 17 cm⁻¹, 2.7 km/s, 18 ps, 3.7%; branch 3 at q = (0, 0, 1/5), ×2, 15 cm⁻¹, 2.3 km/s, 20 ps, 3.2%; branch 2 at q = (1/7, 1/13, 1/5), ×8, 15 cm⁻¹, 1.4 km/s, 12 ps, 2.0%; branch 3 at q = (1/7, 0, 0), ×2, 14 cm⁻¹, 2.2 km/s, 15 ps, 2.0%; branch 2 at q = (0, 1/13, 1/5), ×4, 13 cm⁻¹, 1.4 km/s, 18 ps, 1.8%; branch 2 at q = (1/7, 0, 1/5), ×4, 11 cm⁻¹, 1.2 km/s, 23 ps, 1.7%; branch 3 at q = (0, 1/13, 1/5), ×4, 21 cm⁻¹, 2.1 km/s, 7.5 ps, 1.7%; branch 3 at q = (1/7, 0, 1/5), ×4, 20 cm⁻¹, 2.2 km/s, 7.2 ps, 1.7%. The modes nearest Γ also stand for the longer waves that the mesh misses, so their shares, and those of the lowest frequencies, depend on the mesh. The four-phonon rates are sampled at random, so the lifetime and share of a mode that is scattered mostly that way can be far off.", "It would be 28% higher without four-phonon scattering, the same with one isotope of each element, and the same by relaxation times, which treat every collision as resisting the flow. Tunnelling between modes gives 64% of it, or 0.60 W/(m K), which is left out of the shares of the heat above. Our own correction for the longest sound waves, which phono3py's mesh samples poorly, gives 4% of the conductivity. In grains of 100 nm, whose walls scatter every phonon, it is 0.90 W/(m K), or 96% as much. That includes 0.60 W/(m K) of tunnelling, which was calculated again with the walls' scattering added to the modes' widths. Of the heat in those grains, tunnelling aside, half is carried below 43 cm⁻¹ and nine tenths below 100, and the lowest three branches carry 38%. With tunnelling, the conductivity within such a grain is 0.74 W/(m K) along a, 0.76 along b and 1.21 along c. Tunnelling isn't calculated again for the mean values without four-phonon scattering and with one isotope of each element, but is held at 0.60 W/(m K).", "By the fitted force constants, the lowest optical mode at Γ is 23 cm⁻¹, moving the atoms mostly along b, with 97% of its kinetic energy on Pb; and the lowest mode of the waves that double the cell, at q = (0, 0, 1/2), is 17 cm⁻¹, moving the atoms mostly along b, with 79% of its kinetic energy on Pb and 17% on I. Under 40 cm⁻¹ the fit can be off by tens of cm⁻¹, and can hide a weak instability. A mode can be low because its atoms are heavy, so these shares needn't show which atom is held most loosely.", "At 300 K its phonons are strongly damped. Heat then also shifts their frequencies, which is left out, and can change the value by a third or more. The widths and the four-phonon share may be too high, and the conductivity too low, since the crystal has stiff bonds, with phonons up to 3723 cm⁻¹, and where such bonds swing, as in a molecular ion, this method can overstate four-phonon scattering. Hydrogen's zero-point motion is large, and its effect on the force constants is left out. In our test, r²SCAN gave LiH 1.5 times its measured conductivity, and NaH 3 times a pressed pellet's.", "A separate calculation of its harmonic spectrum, by frozen waves, found no imaginary mode at its own wavevectors."]}, "run_times": {"this_property": ["Drawing of randomly displaced supercells: 1 s on 4 vCPUs (AMD EPYC).", "r²SCAN single point, 86 runs: from 8 s (80 atoms, 2 k-points) to 36 s (80 atoms, 6 k-points) on 16 vCPUs, summing to 18 min.", "r²SCAN single point, 4 runs (48 atoms, 3 k-points): 14 to 15 s each on 4 vCPUs (AMD EPYC), summing to 59 s.", "r²SCAN DFPT permittivity and Born charges with their ground state (16 atoms, 36 k-points, further k-points of its own for the field's response): 23 s on 16 vCPUs (AMD EPYC).", "phono3py and FourPhonon, phonon Boltzmann transport with three-phonon scattering and randomly sampled four-phonon processes, after a fit of force constants to given forces (16 atoms, 455 three-phonon q-points): 3.7 min on 16 vCPUs (AMD EPYC).", "Together these used 5.9 vCPU-hours."]}}